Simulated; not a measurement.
{"formula": "Cs3RhI6", "space_group": "C2/m", "property": "Bader charges", "method": {"name": "r²SCAN+rVV10, with Bader's analysis of the density", "program": "our DFT code", "known_error": "In our tests on over 100 crystals, our DFT code's and VASP's mean charges of an element differed by 0.01 e in the median, and by about 0.3 e at most, in perchlorates, where our DFT code's match a calculation with all the electrons."}, "notes": ["A Bader charge is not an oxidation state: in a salt it's usually smaller, and in an alloy it also counts how the atoms share the space.", "Our own script averages the atoms' charges, and gives any maximum of the density on a bond between two like atoms of a non-metal or metalloid to those atoms.", "The values leave out spin–orbit coupling.", "The remaining notes are on the crystal's structure and ground state.", "In our tests on compounds of Rh, Ir, Pd, Pt or Au with oxygen or a halogen, the gap in r²SCAN+rVV10 was typically 30 to 50% narrower than HSE06's, which may itself be too wide.", "With spin–orbit coupling a gap in r²SCAN+rVV10 is usually too narrow, so it needn't be nearer the real one than the gap without."], "structure": {"cell": {"a": 14.092, "b": 8.212, "c": 9.113, "beta": 120.05}, "sites": [["Cs", "2a", 0, 0, 0], ["Cs", "4i", 0.226, 0, 0.7398], ["Rh", "2d", 0, 0.5, 0.5], ["I", "4i", 0.2973, 0, 0.2235], ["I", "8j", 0.0606, 0.2697, 0.3533]], "relaxed_in": "r²SCAN+rVV10", "starting_structure": "a calculated one from the Alexandria database"}, "values": {"mean_charges_e": {"Cs": 0.82, "Rh": 0.38, "I": -0.47}, "mean_basin_volumes_Å3": {"Cs": 41.0, "Rh": 16.4, "I": 50.0}}, "ground_state": {"method": "r²SCAN+rVV10", "program": "our DFT code", "energy_above_hull_meV_per_atom": 79, "magnetic_order": "none"}, "notes_on_the_results": {"notes": ["The basins leave out 4% of the cell, where the density is under 0.001 electrons per bohr³."]}, "run_times": {"this_property": ["Our DFT code, r²SCAN+rVV10 single point with Bader charges (10 atoms, 84 k-points): 17 s on 16 vCPUs (Intel Xeon)."]}}